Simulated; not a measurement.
{"formula": "Li2C6H4O8S2·2H2O", "space_group": "P-1", "property": "point defect", "of": {"defect": "N on O's site", "site": ["O", "2i", 0.11, 0.8623, 0.6471]}, "method": {"name": "r²SCAN+rVV10 supercell at one k-point, searched from several starting structures in PBEsol, corrected for its size, and set against HSE06's band edges", "program": "VASP 6.6.1, with our DFT code for the band edges and the permittivity, and pydefect 0.10.1 for the correction", "known_error": "Twenty-four acceptors' levels were 0.26 eV from measured ones on average, and mostly too deep, and localised holes were up to 0.8 eV too deep; formation energies were 0.5 eV off for Schottky and Frenkel pairs, nearly all in halides, and a like calculation of neutral oxygen vacancies was 0.8 eV off."}, "notes": ["Charges from +1 to −1 were calculated, in a supercell of 112 atoms whose images lie 10.6 Å apart. There, at one mean-value k-point, away from Γ, VASP relaxed eleven defect structures with PBEsol, and then, with r²SCAN+rVV10, the best at each charge that the defect held. A relaxation stops, often at its first step in the second functional, once it is predicted to gain under 4 meV more in the first or 8 meV in the second, and that gain is counted. One that runs out of steps may have up to 50 meV left. The size correction (after Kumagai and Oba) uses a static permittivity of 4.0 to 4.9 by axis. Of three sites it is on the one that is lowest at a charge of −1, by 0.55 and 0.56 eV in PBEsol. Its other charges were started only there, and on another site its levels may differ. Of the five sites that O has, only three were calculated.", "The remaining notes are on the crystal's structure and ground state.", "The gap in r²SCAN+rVV10 is typically 20 to 30% too narrow, by our tests."], "caution": "Some of these results are doubtful; see the notes after them.", "values": {"host_band_gap_eV": 4.18, "stable_charges": [0, -1], "further_charges_may_be_stable": true, "transition_levels": [{"charges": "0/-1", "above_valence_band_eV": 2.31, "below_conduction_band_eV": 1.87, "kind": "hole localised at the defect"}], "formation_energy_with_fermi_level_at_valence_band_top_eV": {"0": 1.64, "-1": 3.95}, "formation_energy_with_fermi_level_in_mid_gap_eV": 1.64, "growth_for_these_energies": {"chemical_potentials_from_elements_at_0_K_eV": {"N": -1.03, "O": -2.08}, "in_equilibrium_with": ["the phases into which the crystal would decompose, in its place", "elemental C", "N₂ gas at 1000 K and 1 bar", "solid CO₂ from the Materials Project", "solid H₂O from the Materials Project"]}, "unpaired_electrons": {"0": 1, "-1": 0}}, "structure": {"cell": {"a": 4.686, "b": 7.057, "c": 8.341, "alpha": 92.62, "beta": 95.51, "gamma": 101.29}, "sites": [["Li", "2i", 0.1804, 0.3529, 0.4726], ["H", "2i", 0.0032, 0.0753, 0.2818], ["H", "2i", 0.2344, 0.9757, 0.6078], ["H", "2i", 0.3348, 0.8078, 0.9541], ["H", "2i", 0.3718, 0.7324, 0.6853], ["C", "2i", 0.4065, 0.6729, 0.9729], ["C", "2i", 0.4048, 0.5984, 0.1241], ["C", "2i", 0.5022, 0.5744, 0.8471], ["O", "2i", 0.11, 0.8623, 0.6471], ["O", "2i", 0.0796, 0.5903, 0.3586], ["O", "2i", 0.1892, 0.8893, 0.2162], ["O", "2i", 0.4387, 0.2068, 0.5987], ["O", "2i", 0.5074, 0.641, 0.6972], ["S", "2i", 0.298, 0.7291, 0.2853]], "relaxed_in": "r²SCAN+rVV10", "starting_structure": "a measured one from the Crystallography Open Database"}, "ground_state": {"method": "r²SCAN+rVV10", "program": "our DFT code", "energy_above_hull_meV_per_atom": 126, "magnetic_order": "none"}, "notes_on_the_results": {"notes": ["Aligned by the mean electrostatic potential, HSE06's valence-band top lies 0.47 eV below r²SCAN+rVV10's, and its conduction-band bottom 0.36 eV above r²SCAN+rVV10's, whose gap is 3.36 eV with the supercell's settings. Unless it is said below, a deep level stays put while those edges move, so its depth changes by that edge's shift.", "At the level (0/−1) the hole is localised on and around one O (one with 1 C and 1 Li neighbours). Its energy is taken from the orbital that it empties, in the distorted cell with that orbital filled, since r²SCAN would spread it out, and moves with the valence-band top from r²SCAN to HSE06. In our tests holes that spread this far over their neighbours came out 0.2 to 0.3 eV too deep in a cell of the usual size. It isn't known whether the defect can turn positive, since no starting structure put a second hole into the first one's distortion.", "At a charge of −1, it has 3 H at 1.02 Å, where O had 2 H at 0.98 Å. At a charge of 0 the defect has the localised hole. 30% of its orbital is on one O, with 44% in all on four C and 15% on another O, up to 5.4 Å away. The first O's bond to C, of 1.30 Å, shortens by 0.03 Å, and its bond to Li, of 1.90 Å, lengthens by 0.11 Å.", "By these energies the crystal can't form from H₂ and O₂ at 1000 K and 1 bar (−0.71 eV for H and −1.10 eV for O), so, of the growths that its competing phases allow, the one that needs the least of those gases is taken, whether or not it is the best. These energies put the crystal 126 meV per atom above its competing phases of other formulas, so it is taken as level with them, which narrows the chemical potentials' range or fixes them.", "The following capture's numbers are only for information, and aren't settled, since the carrier is loosely trapped, and in GaN such a one's emission came out 0.8 eV too low. At a charge of 0 the defect can capture an electron from the conduction-band bottom, which frees 1.87 eV. The atoms then move, by 1.8 amu^½ Å in mass-weighted distance, and give 0.74 eV to phonons, so the emission peaks at 1.12 eV. Of that relaxation, 0.34 eV is the correction for the cell's size, mostly for the ions' polarisation beyond it. The motion and its forces are only those within the cell. By the forces that set off that motion, the phonons' mean energy is 132 meV, and so the Huang–Rhys factor is 5.6. That makes the band 0.74 eV wide at half its height in the cold, and 0.74 eV at 300 K. The two states' parabolas cross 0.42 eV up, which is the classical barrier to capture without light. Any error in HSE06's gap passes into these energies.", "By this method a hole also traps itself in the perfect crystal, by 0.73 eV, so no more than the rest of its depth binds it to the defect.", "With the Fermi level at the valence-band top, the formation energy is 2.84 eV at a charge of +1. By these runs that charge is never stable, and in a larger cell the defect may not keep it.", "With the Fermi level less than 0.23 eV below the conduction-band bottom its energy is below zero, so it would form until it had pushed the Fermi level back. No growth is in equilibrium with so unstable a crystal. Its own atoms' chemical potentials are on average 0.13 eV higher than those that are used, and one element's may be many times that, which would shift the formation energies, but not the levels.", "Only the nearest neighbours are listed, so longer bonds may be left out. HSE06 often makes so wide a gap too narrow, by a few tenths of an eV or, in the widest, by over 2 eV, so levels may lie further from one edge or both than is given, and one just inside the true gap may be missed. The edges' error also passes into the formation energies of charged states, and of those with a shallow or localised carrier."]}, "run_times": {"this_property": ["Our DFT code, r²SCAN single point, 2 runs (28 atoms): 6 s (40 k-points) and 15 s (160 k-points) on 16 vCPUs (AMD EPYC).", "Our DFT code, r²SCAN single point with band energies, 2 runs (28 atoms, 40 k-points): 10 s (bands at 23 k-points) and 15 s (bands at 141 k-points) on 16 vCPUs (AMD EPYC).", "Our DFT code, HSE06 single point with band energies (28 atoms, 24 k-points, bands at 2 k-points): 47 s on 16 vCPUs (AMD EPYC).", "Our DFT code, r²SCAN single point with band energies (28 atoms, 72 k-points, bands at 4 k-points): 14 s on 16 vCPUs (Intel Xeon).", "Our DFT code, r²SCAN DFPT Γ-point phonons, permittivity and Born charges with their ground state (28 atoms, 40 k-points, further k-points of its own for the field's response): 99 s on 16 vCPUs (Intel Xeon).", "pydefect, finite-size charge corrections, 25 runs: 2 to 4 s each on 4 vCPUs, summing to 72 s.", "Its runs, timed or not, include those on the perfect crystal, and any on an element, but not those behind its hull of competing phases."]}}